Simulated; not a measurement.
{"formula": "V5CrSi2", "space_group": "P-4m2", "property": "a calculation that gave no result", "of": {"calculation": "a slab", "settings": {"faces": 3, "most_electrons": 2100, "hybrid_electrons": 1200, "states": true, "thickness": 12, "hybrid": false}, "face": "(1 0 0)", "cut": "1 of 2"}, "method": {"name": "a slab, for the crystal as relaxed in r²SCAN", "program": "dft"}, "notes": ["The remaining notes are on the crystal's structure and ground state.", "r²SCAN puts the magnetic metals Cr, Fe and Co too low in energy beside many of their compounds, so one that has been made can seem unstable, most of all where that element is among its competing phases.", "r²SCAN can give a metal moments that are too large, or that the real one lacks, and can choose the wrong order."], "caution": "Some of these results are doubtful; see the notes after them.", "structure": {"cell": {"a": 4.648, "c": 4.649}, "sites": [["V", "1a", 0, 0, 0], ["V", "4k", 0.2525, 0.5, 0.2506], ["Cr", "1d", 0, 0, 0.5], ["Si", "2g", 0, 0.5, 0.7506]], "relaxed_in": "r²SCAN", "starting_structure": "a calculated one from the Open Quantum Materials Database"}, "ground_state": {"method": "r²SCAN", "program": "dft", "energy_above_hull_meV_per_atom": 1, "magnetic_order": "antiferromagnetic"}, "notes_on_the_results": {"notes": ["Those differ slightly, which adds to the error of any difference between the runs, and can by itself fail a check.", "The slab of (1 0 0) gave no values. A run needed more time or memory than it was given."]}, "run_times": {"this_calculation": ["The learned potential PET-OMat, first guess at the structure, which DFT may not use (32 atoms): 9 s on 4 vCPUs (Intel Xeon).", "The learned potential PET-OMat, screening and relaxations of candidate slabs, 4 runs: from 40 s (at most 96 atoms, 1 face) to 1.9 min (at most 128 atoms, 2 faces) on 16 vCPUs (AMD EPYC), summing to 5.0 min.", "r²SCAN relaxation in a fixed cell (96 atoms, 16 k-points, spin-polarised, cell with vacuum, 5 steps): 3.8 h on 16 vCPUs (Intel Xeon).", "r²SCAN relaxation in a fixed cell (96 atoms, 16 k-points, spin-polarised, cell with vacuum, 5 steps): 9.8 h on 32 vCPUs (Intel Xeon).", "r²SCAN single point, with its SCF unconverged, 2 runs (96 atoms, 36 k-points, spin-polarised, cell with vacuum): 2.4 to 4.7 h each on 32 vCPUs (Intel Xeon).", "r²SCAN single point, out of memory (96 atoms, 36 k-points, spin-polarised, cell with vacuum): 7 s on 32 vCPUs (Intel Xeon).", "r²SCAN relaxation in a fixed cell, with its SCF unconverged (96 atoms, 16 k-points, spin-polarised, cell with vacuum): 5.5 h on 16 vCPUs (Intel Xeon).", "r²SCAN single point, 8 runs (spin-polarised): from 76 s (32 atoms, 567 k-points) to 15 min (64 atoms, 81 k-points, cell with vacuum) on 16 vCPUs, summing to 65 min.", "r²SCAN relaxation in a fixed cell, 4 runs (64 atoms, spin-polarised, cell with vacuum): from 7.5 min (24 k-points, 6 steps) to 22 min (36 k-points, 7 steps) on 16 vCPUs (Intel Xeon), summing to 51 min.", "Together these used 723 vCPU-hours."]}}